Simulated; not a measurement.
{"fragment": "SiH2", "formula": "SiH2", "face": "C54-TiSi₂(131)", "about": "Part of a network of reactions for the thermal atomic layer deposition of TiSi2 on itself. The slab was cut from the crystal at rev-vdW-DF2's lattice (a = 4.805, b = 8.267, c = 8.541 Å), and is 7.5 Å thick, with its lowest 50% of atoms held and Si and Ti outermost. In rev-vdW-DF2 its surface energy is 10% above that of the lowest face that was tried, (111), at chemical potentials midway between those of the film's equilibria with its two neighbouring solids. In rev-vdW-DF2's tests of this slab with Cl, CO and an adatom, a finer k-mesh than the energies' moved an energy of adsorption by up to 0.01 eV (0.8%), a wider cell (where the site was the same) by 0.008 eV (0.5%), and more held layers by 0.01 eV (0.7%), where the percentages are of those energies' mean size. By rev-vdW-DF2's static energies this ending would take up more Si even at the film's Si-poor limit, so a lone fragment here binds to a face that would probably be partly covered. The film is taken to be this form of the crystal, though it may grow in another, or be amorphous.", "method": "Plane-wave PAW DFT. rev-vdW-DF2 made the structures and vibrations, from starts that learned potentials proposed, and r²SCAN+rVV10, optB88-vdW and RPBE are single points on those structures. optB88-vdW is close kin to rev-vdW-DF2, so their agreement shows little, and RPBE has no dispersion, so it binds large fragments too weakly. A star marks what is adsorbed. Each fragment is alone in its cell on a clean face, where a film that grows is crowded and rough. Energies are electronic, with no zero-point energy unless they say so. The slab is Ti24Si48, with its lowest 36 atoms held, in a cell of 1.11 nm² by 25 Å, with a dipole correction. Its k-mesh is 2×2 shifted for structures and 3×3 shifted for energies, which are extrapolated from a Gaussian smearing of 0.2 eV. Each energy had a search for lower electronic states. rev-vdW-DF2's also tested for a magnet, and the other methods have spin only where it found one. Free molecules and solids were relaxed in rev-vdW-DF2 too, in cells and meshes of their own, and each method has one cutoff for them and the slab. Atoms count as bonded within 1.22 times the sum of their covalent radii plus 0.1 Å, and hollows of different stacking aren't told apart. Wavenumbers are with the slab held still, so by the reduced mass the stretch of a bond to one of its atoms is too low, by up to about half where that atom is much the lighter.", "search": "The learned potential PET-MAD relaxed 32 starts, which were made by docking it at random sites. It then tried 16 changes to the lowest. Another learned potential relaxed 96 more starts. DFT relaxed 4 of the proposed structures.", "known_errors": ["Against 9 binding energies of H, O and small molecules on Ru, Rh and Ir, derived from measurements, the mean absolute error was 0.33 eV (29% of the mean size) in rev-vdW-DF2, 0.49 (43%) in r²SCAN+rVV10, 0.33 (29%) in optB88-vdW and 0.29 (25%) in RPBE. In rev-vdW-DF2, all of them were too strong. RPBE's error is mostly that of NH₃ and two alkanes, which it binds too weakly or not at all. In rev-vdW-DF2, 7 differences between them of over 0.2 eV (0.61 on average) were 25% off, and 100% had the right sign. So rev-vdW-DF2 missed our pass mark (0.2 eV and 25%, with differences under 50% off and 85% right in sign). Trends between faces are barely tested. No measured case had a halogen, a precursor or a large ligand, or was on Mo or a compound.", "A random 75 early fragments were searched again, about three times as hard and from another seed. In rev-vdW-DF2 that found a state over 0.1 eV lower (3% of a mean formation energy) in 6 of them, by at most 0.8 eV. The larger ones among them had had about 50 to 65 starts on PET-MAD, where later ones have 112."], "formation_energy_eV": {"reaction": "SiH4(g) → SiH2* + H2(g)", "rev-vdW-DF2": -1.27, "r²SCAN+rVV10": -1.4, "optB88-vdW": -1.14, "RPBE": -0.84, "range": "0.56 eV, 48% of their mean size (0.26 eV without RPBE)", "signs": "agree"}, "in_rev-vdW-DF2": {"bonded": "Si to 3 Si and 2 Ti; H to 1 Ti", "bonds_to_the_slab_Å": {"Si1–Si(s)": [2.35, 2.41, 2.68], "Si1–Ti(s)": [2.66, 3.0], "H3–Ti(s)": [1.91]}, "own_bonds_Å": {"Si1–H2": 1.5, "Si1–H3": 1.67}, "bader_charge_e": -0.36, "bader_charges_e": {"Si1": 0.88, "H2": -0.61, "H3": -0.62}, "work_function_eV": {"clean": 4.38, "with_it": 4.48}, "d_band_centre_of_the_bonded_atoms_when_clean_eV": 0.95, "largest_move_of_a_slab_atom_Å": 0.17, "wavenumbers_cm-1": "191 244 295 423 528 579 1265 1298 2080", "poses_and_their_eV_above_it_on_the_structures_mesh": [["Si to 3 Si and 2 Ti; H to 1 Ti", 0.0], ["Si to 3 Si and 2 Ti; H to 1 Ti", 0.1], ["Si to 1 Si and 2 Ti; H to 1 Ti", 0.45], ["Si to 2 Si and 1 Ti; H to 1 Ti", 0.52]], "structure_Å": "Si1 0.00 0.00 1.15; H2 -0.53 -0.23 2.54; H3 1.56 0.25 1.70; Si(s) 0.85 -1.27 -0.71; Si(s) -2.05 0.01 -0.57; Si(s) -0.36 1.99 -0.03; Ti(s) 2.28 0.75 0.00; Ti(s) -1.34 -2.38 -0.08"}, "run_times": ["a search for a fragment's poses with the learned potential PET-MAD (75 atoms): 155 s on 16 vCPUs (AMD EPYC).", "relaxations with a learned potential, and not DFT (75 atoms): 14 s on one shared H100.", "rev-vdW-DF2 relaxation of a slab, 5 runs (72 to 75 atoms): 31 to 183 s each on 16 vCPUs (AMD EPYC, Intel Xeon).", "rev-vdW-DF2 single point on a slab, with a search for lower electronic states, 3 runs (72 to 75 atoms): 14 to 344 s each on 16 vCPUs (AMD EPYC).", "r²SCAN+rVV10 single point on a slab, with a search for lower electronic states, 2 runs (72 to 75 atoms): 89 to 104 s each on 16 vCPUs (AMD EPYC).", "optB88-vdW single point on a slab, with a search for lower electronic states, 2 runs (72 to 75 atoms): 23 to 31 s each on 16 vCPUs (AMD EPYC).", "RPBE single point on a slab, with a search for lower electronic states, 2 runs (72 to 75 atoms): 30 to 40 s each on 16 vCPUs (AMD EPYC, Intel Xeon).", "rev-vdW-DF2 force constants of an adsorbate by finite differences in the DFT code (75 atoms): 158 s on 16 vCPUs (AMD EPYC)."]}